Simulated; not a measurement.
{"what": "the As 3d and O 1s XPS lines at a defect", "defect": "a dangling bond on Si, backed by three O", "passivant": "As in place of the Si", "place": "3.1 Å into the amorphous SiO₂ from interface 1, Si(001) under SiO₂", "stack": "SiO₂ on Si(001)", "series": ["XPS lines: one dangling bond's passivants (at H139, a dangling bond on Si, backed by three O) in a stack of SiO₂ on Si(001), by the passivant", "XPS lines: As in place of the Si on the dangling bonds in a stack of SiO₂ on Si(001)"], "model": "The clean cell has 258 atoms and is 12.2 × 12.2 Å in the plane. It repeats 18 Å of Si and 12 Å of amorphous SiO₂, with no vacuum. In the plane the Si has r²SCAN's lattice constant (a = 5.444 Å). The film is one small, fully bonded network of about 2.3 g/cm³, which stands in for the glass. The channel's atoms with one, two and three bonds to O number 2, 6 and 2 at interface 1, and 4, 5 and 2 at interface 2. The cell is one of 48 networks that were annealed by switching bonds under a model of springs, with six H atoms on chosen sorts of site. The learned potential PET-MAD relaxed the lowest, and r²SCAN chose among eight for a low energy, a clean gap, a small field in the channel and a usual density. The cell was aged until 47 anneals and pushes with PET-MAD proposed nothing that r²SCAN put 0.01 eV lower. r²SCAN then relaxed its atoms and its period. A real interface has many local structures, and this is only one.", "method": "XPS binding energies by ΔSCF in VASP 6.6.1, with plane waves to 420 eV and PAW potentials, in the screened hybrid HSE06, the meta-GGA r²SCAN and the GGA PBEsol, each self-consistent. A binding energy is the total energy with one core electron taken from one atom, less the ground state's, with the atoms held. The valence electrons relax about the hole. The hole is spherical and has no spin, and the other core electrons are frozen, so there are no multiplets, spin–orbit splittings, satellites or widths. The structures were relaxed beforehand in our DFT code's HSE06. The runs have the one k-point (¼, ¼, ¼). The electron leaves the cell, and the hole's periodic images are removed by this study's own solution of Komsa and Pasquarello's model, with the layers' calculated optical permittivities. That leaves a lone hole at its nearest interface, with the thick layer on each side going on for ever, and with any layer of under 8.5 Å between them as it is. No layer has free carriers. The defect has the lowest form that a search found near its site, from starts that were built by rule or proposed by learned potentials. It's named as it was built, and its bonds show what it became. Only a few of the added and near atoms have a hole. Most near ones were picked for a bond to an added atom or for the largest change of their potential in our DFT code, so they aren't typical. Each charge has the spin that a search for lower electronic states found in our DFT code, and keeps it with the hole. Of the charges that stayed at the defect, those given are up to three that HSE06 has lowest as the Fermi level crosses the gap of Si, with the one at its top, and the neutral one of a bare O vacancy. None under −4 was tried, and those over +4 only for some impurities and added protons. The defect's own images are removed by that model too, with static permittivities, and its cell is lined up with the clean stack at the far atoms. The PAW files are As_GW, H, O and Si_GW. VASP's warning from BRMIX comes once, as a charged cell's run starts from neutral atoms' densities, and is harmless there. Where mixing didn't settle, a run went on by direct minimisation, and any error from FEXCP is that first try's.", "known_errors": "Against measurements, this study's HSE06 values (r²SCAN's at metals) were off on average by 0.32 eV (28.4%) in 55 shifts of atoms at interfaces or defects (with the right sign in 50 of the 51 of 0.3 eV or more), 0.33 eV (12.1%) in 16 shifts between layers (with the right sign in 16 of the 16 of 0.3 eV or more) and 0.42 eV (42% of a typical shift of 1 eV) in 38 lines counted from another element's or from a metal's Fermi level. Our marks are 25% with nine right signs in ten for each of the first two groups, and 0.5 eV for the third. By those, the first misses. Without GeO₂'s values, whose miss led us to change Ge's PAW file, the first group was 0.29 eV (26.6%) off, and the first misses. 49 more measured values have no calculated one. A measured peak's assignment to a bonding is itself often inferred, and some were measured on another shell, as Ga's and Ge's 3d. Of the shifts in the first two groups, As's 2 were 0.53 eV (54%) off; O's 12 were 0.50 eV (32.1%) off. As a test of the frozen core, HSE06's shifts between gas molecules were set against all-electron ΔSCF in PySCF: As 3d was, in one shift, 0.16 eV (4%) too large; O 1s was, on average over 15 shifts, 0.02 eV (1%) off. In r²SCAN, a cell of twice the area moved six shifts in three clean stacks by up to 0.04 eV (4% of a shift of 1 eV), and a 4 × 4 mesh of k-points by up to 0.01. A shift between two layers includes this model's interface dipole. Its error can only be judged from the band offsets, which have the functional's own error too. In our DFT code's HSE06 its barrier for holes from Si into amorphous SiO₂, as a mean over its interfaces, is 0.74 eV (17%) under the median of 4 laboratories' measurements. Over this study's defects the size checks average 0.02, 0.03 and 0.07 eV at charges 0, ±1 and ±2 (about 9, 3 and 6% of the initial-state changes), though far-reaching forms have none. At ±3 and ±4, where few have one, the correction for the defect's images averages 0.4 eV (25%). No higher charge has one, so those are the least sure. ", "notes": ["A hole and its periodic images can pull an empty level under the filled ones, and the lowest state then has electrons in that level, which sudden photoemission need not put there. Where that happened or was likely, or the run didn't settle, the value is instead that of the state which direct minimisation reaches from the ground state's orbitals, with no empty bands, of which VASP warns. That is so in r²SCAN for As259 in charge 0.", "No value is given where the hole pulls an empty level under the filled ones, and draws electrons into it, which sudden photoemission need not do. That is so in PBEsol for As259 in charge 0."], "conventions": "A shift is positive where the binding energy is higher, and counts from a layer's mean line in the clean stack: O 1s from that of the amorphous SiO₂. A mean line is that of the layer's regular inner atoms, with their mean initial state and the mean screening of up to three of them. A shift's initial-state part is that of the core's Kohn–Sham level in the ground state, and its final-state part is the rest, which comes from how the hole is screened. Each binding energy is calculated as a difference from the same line in a gas, and put on an absolute scale by the measured O 1s at 539.9 eV in H₂O (as given in Huang, J. Chem. Theory Comput., 20, 7990, 2024). A shift uses no measured value. The valence edge of Si is its bulk's, at the layer's middle in the clean stack, in each functional's own bands, and a crystal's includes spin–orbit coupling. Its distance from this cell's last filled level is our DFT code's, with r²SCAN's for PBEsol. A measurement from the Fermi level is higher by that level's height over the edge. An IAO charge is an atom's charge in our DFT code's intrinsic atomic orbitals, in HSE06, without the hole. Atoms keep their numbers in the clean stack. A depth counts from the plane that divides two layers, which an interface's own atoms can lie on either side of. Both interfaces are Si(001) under SiO₂. Added atoms follow the last. A change is an atom's binding energy with the defect, less its own in the clean stack. Places in Å count from the defect's centre, with z across the layers.", "mean_lines_of_the_clean_stack": [{"line": "O 1s", "layer": "amorphous SiO₂", "inner_atoms": 42, "of_which_a_hole_counts_in_the_mean": 3, "shift_eV": "the zero", "O 1s binding energy from the valence edge of Si, eV": {"HSE06": 532.3, "r²SCAN": 532.63, "PBEsol": 532.79}, "standard_deviation_of_their_initial_state_shifts_in_PBEsol_eV": 0.1, "slope_of_the_layer's_initial_state_shifts_along_z_in_PBEsol_eV_per_nm": 0.11, "part of the line that is screening by the other layers, in the continuum model, eV": -0.22}], "the_same_atoms_in_the_clean_stack": [{"atom": "O176", "place": "1.9 Å into the amorphous SiO₂ from interface 1", "bonds_angstrom": {"Si148": 1.635, "Si138": 1.642}, "bond_angles_degrees": [136], "iao_charge": -0.92, "O 1s shift, eV": {"HSE06": -0.65, "r²SCAN": -0.65, "PBEsol": -0.66}, "parts_of_PBEsol's_shift_eV": {"initial_state": -0.01, "final_state": -0.65}}], "with_the_defect": [{"charge": "0", "net_spin_moment_mu_B": 0, "Fermi levels at which our DFT code's HSE06 has it lowest of the charges that stayed at the defect, in eV over the valence edge of Si where that layer comes nearest, in a gap of 1.13 eV": [0.0, 1.13], "place": "3.0 Å into the amorphous SiO₂ from interface 1", "new_bonds_angstrom": {"O176–As259": 1.81, "O177–As259": 1.76, "O241–As259": 1.75}, "atoms_with_a_hole": [{"atom": "As259", "which": "added", "place": "3.0 Å into the amorphous SiO₂ from interface 1", "bonds_angstrom": {"O241": 1.754, "O177": 1.758, "O176": 1.805}, "bond_angles_degrees": [98, 98, 98], "iao_charge": 1.36, "As 3d binding energy from the valence edge of Si, less that of gaseous AsH₃ from the vacuum, eV": {"HSE06": -4.39, "r²SCAN": -4.23}}, {"atom": "O176", "which": "bonded to the added As", "place": "1.9 Å into the amorphous SiO₂ from interface 1", "bonds_angstrom": {"Si148": 1.635, "As259": 1.805}, "bond_angles_degrees": [134], "iao_charge": -0.88, "O 1s shift, eV": {"HSE06": -1.14, "r²SCAN": -1.15, "PBEsol": -1.14}, "parts_of_PBEsol's_shift_eV": {"initial_state": 0.02, "final_state": -1.16}, "change_eV": {"HSE06": -0.49, "r²SCAN": -0.49, "PBEsol": -0.48}, "parts_of_PBEsol's_change_eV": {"initial_state": 0.03, "final_state": -0.51}}], "near_atoms_angstrom": {"As259": [0.0, 0.0, 0.0], "O241": [1.06, -1.17, 0.77], "O177": [0.1, 1.27, 1.21], "O176": [1.18, 0.69, -1.18], "Si148": [1.44, 2.19, -1.78], "Si157": [1.15, 1.99, 2.21], "Si167": [2.08, -2.04, 1.64], "O207": [0.03, 3.03, -1.74], "H141": [-0.73, -3.44, 0.08], "O140": [-1.44, -3.26, 0.69], "O208": [2.67, 1.91, 1.63], "O256": [-1.88, 1.6, -2.78], "O247": [-2.38, 2.82, -0.55], "O182": [-0.83, -0.5, -3.67], "Si166": [-1.58, 2.94, -1.95], "O232": [2.47, 2.99, -0.81], "O258": [1.07, 1.3, 3.68]}, "PBEsol's initial-state changes of the near atoms' lines, with no hole, eV": {"O241 1s": 0.03, "O177 1s": 0.15, "O176 1s": 0.03, "Si148 2p": -0.09, "Si157 2p": -0.01, "Si167 2p": -0.04, "O207 1s": -0.01, "O140 1s": 0.03, "O208 1s": -0.03, "O256 1s": 0.03, "O247 1s": 0.03, "O182 1s": 0.02, "Si166 2p": 0.01, "O232 1s": -0.04, "O258 1s": -0.02}}], "median minutes for one hole on 32 CPUs, with each functional starting from the last one's orbitals": {"PBEsol": 4.6, "r²SCAN": 5.4, "HSE06": 23.4}, "run_times": ["single points of the ground state in VASP, in PBEsol, then r²SCAN, then HSE06, 2 runs (257 to 258 atoms): 2,171 to 2,813 s each on 32 vCPUs (AMD EPYC, Intel Xeon).", "single points with a core hole in VASP, in PBEsol, then r²SCAN, then HSE06, 6 runs (257 to 258 atoms): 1,548 to 3,300 s each on 32 vCPUs (AMD EPYC, Intel Xeon).", "single points with a core hole and no empty bands in VASP, from PBEsol's ground state, in PBEsol, then r²SCAN (257 atoms): 1,517 s on 32 vCPUs (AMD EPYC)."]}